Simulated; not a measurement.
{"formula": "BaH2SiP4O14", "space_group": "P-1", "property": "Seebeck coefficient against doping and temperature", "of": {"carriers": "electrons"}, "method": {"name": "Boltzmann equation at a constant relaxation time, on r²SCAN's bands with spin–orbit coupling", "program": "The DFT code and BoltzTraP2 26.3.1", "known_error": "In our only tests with gaps over 1 eV in r²SCAN, on three oxides and TiCoSb, whose gaps reach 2.2 eV, it fell short of all 14 measured coefficients, typically by a third. Our checks add no k-points between the lines that a note describes, so a value can occasionally be off by several times what they show, above all where many bands cross near an edge, as in a supercell."}, "notes": ["Each mass is that of one parabolic band with as many electrons and the same conductivity or Seebeck coefficient.", "The values without an axis are for grains of all orientations side by side. In so low a symmetry the axes are the conductivity's principal ones, which are found anew at each doping and temperature.", "While one sign of carrier conducts, the coefficient depends on how the relaxation time changes with energy, and not on its length. The second set of values has scattering in proportion to the density of states, which in doped crystals missed measurements by more, nearly always falling short, and sometimes had the wrong sign.", "The highest power factor is sought among the dopings of 10¹⁷ to 10²¹ per cm³ that give the coefficient the carriers' own sign, and leave the Fermi level within 0.5 eV of the gap.", "Doping only moves the Fermi level in the static crystal's bands, which is crude at 10²¹ per cm³. Phonon drag and polarons are left out, and whether the crystal can be so doped or so heated isn't calculated.", "The remaining notes are on the crystal's structure and ground state.", "The gap in r²SCAN is typically 20 to 30% too narrow, by our tests."], "caution": "Some of these results are doubtful; see the notes after them.", "structure": {"cell": {"a": 4.614, "b": 6.613, "c": 9.024, "alpha": 75.14, "beta": 85.55, "gamma": 75.82}, "sites": [["Ba", "1a", 0, 0, 0], ["H", "2i", 0.4582, 0.4583, 0.1693], ["Si", "1b", 0, 0, 0.5], ["P", "2i", 0.0954, 0.5614, 0.7376], ["P", "2i", 0.4138, 0.1687, 0.6651], ["O", "2i", 0.0736, 0.2285, 0.3642], ["O", "2i", 0.1137, 0.5613, 0.1658], ["O", "2i", 0.1491, 0.0743, 0.6483], ["O", "2i", 0.2884, 0.4258, 0.6267], ["O", "2i", 0.3206, 0.6118, 0.8349], ["O", "2i", 0.3542, 0.8524, 0.4616], ["O", "2i", 0.4871, 0.9093, 0.172]], "relaxed_in": "r²SCAN", "starting_structure": "a measured one from the Crystallography Open Database"}, "values": {"net_doping_per_cm3": [1e+18, 1e+19, 1e+20, 1e+21], "seebeck_coefficient_microvolt_per_K": {"300 K": [-416, -224, -74, null], "600 K": [-506, -310, -133, null], "900 K": [-559, -362, -175, -38]}, "seebeck_coefficient_with_scattering_by_density_of_states_microvolt_per_K": {"300 K": [-370, -182, -47, null], "600 K": [-457, -262, -92, null], "900 K": [-506, -310, -126, 16]}, "seebeck_coefficient_by_axis_microvolt_per_K": {"best conducting": {"300 K": [-416, -224, -75, null], "600 K": [-507, -311, -135, null], "900 K": [-561, -364, -179, -48]}, "second": {"300 K": [-416, -224, -75, null], "600 K": [-507, -311, -134, null], "900 K": [-561, -364, -178, -47]}, "third": {"300 K": [-415, -223, -73, null], "600 K": [-503, -307, -129, null], "900 K": [-552, -355, -166, -3]}}, "conductivity_over_relaxation_time_1e18_per_ohm_m_s": {"300 K": [0.051, 0.5, 4.8, null], "600 K": [0.049, 0.48, 4.7, null], "900 K": [0.046, 0.46, 4.4, 27]}, "conductivity_over_relaxation_time_by_axis_1e18_per_ohm_m_s": {"best conducting": {"300 K": [0.058, 0.58, 5.6, null], "600 K": [0.056, 0.56, 5.4, null], "900 K": [0.054, 0.54, 5.2, 35]}, "second": {"300 K": [0.05, 0.5, 4.8, null], "600 K": [0.048, 0.48, 4.6, null], "900 K": [0.046, 0.46, 4.4, 30]}, "third": {"300 K": [0.044, 0.44, 4.1, null], "600 K": [0.042, 0.42, 3.9, null], "900 K": [0.039, 0.39, 3.6, 16]}}, "fermi_level_above_the_conduction_band_bottom_eV": {"300 K": [-0.06, 0.01, 0.13, null], "600 K": [-0.17, -0.05, 0.12, null], "900 K": [-0.31, -0.13, 0.09, 0.49]}, "conductivity_mass_in_electron_masses": {"300 K": [0.56, 0.56, 0.59, null], "600 K": [0.58, 0.58, 0.61, null], "900 K": [0.61, 0.61, 0.64, 1.0]}, "seebeck_mass_in_electron_masses": {"300 K": [0.55, 0.55, 0.55, null], "600 K": [0.55, 0.55, 0.56, null], "900 K": [0.55, 0.55, 0.55, 0.43]}, "highest_power_factor_over_relaxation_time_1e10_W_per_m_K2_s": {"300 K": 3.1, "600 K": 8.2, "900 K": 14}, "doping_at_that_power_factor_per_cm3": {"300 K": 3e+19, "600 K": 9e+19, "900 K": 1e+20}, "seebeck_coefficient_at_that_power_factor_microvolt_per_K": {"300 K": -134, "600 K": -138, "900 K": -150}, "gap_of_these_bands_eV": 6.67}, "ground_state": {"method": "r²SCAN", "program": "dft", "energy_above_hull_meV_per_atom": 0, "magnetic_order": "none"}, "notes_on_the_results": {"notes": ["The bands have a gap of 6.67 eV, against a gap of 6.67 eV without spin–orbit coupling.", "Within 0.3 eV of their bottom, the conduction bands have minima at Γ (one valley).", "The sums count the calculated bands' states within 1.2 eV of the band edges, with BoltzTraP2's limit on the Fermi function's argument (fd._FD_XMAX) set to 60. For the second set, our script finds the mean squared velocity at each energy in bins of 0.005 meV, on up to eight randomly shifted k-meshes.", "BoltzTraP2 interpolated the bands from 1,348 k-points that symmetry leaves distinct, and misses further points near the edges by about 1 meV. The crystal's lattice planes lie up to 8.7 Å apart, so each k-point near a band edge was put on a line of 16 across the zone, at right angles to those planes. As a check, the sums were repeated with lines of half as many, and with a Fourier series that is smoother from one line to the next, each time with other random shifts. That changes the given tables of Seebeck coefficients and conductivities by 1% or less, with a coefficient's size taken as at least 86 μV/K and at most 500.", "A null Seebeck coefficient at one doping is where the Fermi level would lie over 0.5 eV beyond the gap, which wasn't calculated."]}, "run_times": {"this_property": ["r²SCAN+SOC single point with band energies, 3 runs (22 atoms, 40 k-points): from 21 s (bands at 20 k-points) to 47 s (bands at 108 k-points) on 16 vCPUs (AMD EPYC), summing to 1.8 min.", "r²SCAN+SOC single point with band energies, 5 runs (22 atoms, 40 k-points): from 2.6 min to 3.7 min (both of those: bands at 235 k-points) on 16 vCPUs (Intel Xeon), summing to 15 min.", "BoltzTraP2, band interpolation and Boltzmann transport, 3 runs (22 atoms, 13 bands): from 36 s to 41 s (both of those: 1,348 irreducible k-points) on 4 vCPUs (AMD EPYC), summing to 1.9 min.", "BoltzTraP2, band interpolation and search for valleys (22 atoms, 13 bands, 178 irreducible k-points): 3 s on 4 vCPUs (Intel Xeon).", "Together these used 4.7 vCPU-hours."]}}